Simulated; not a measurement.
{"formula": "PrFe4P12", "space_group": "Im-3", "property": "relaxed structure and ground state", "method": {"name": "vdW-DF2", "program": "VASP 6.6.1", "in_general": "The crystal is relaxed with density functional theory in VASP, a plane-wave PAW code, using vdW-DF2, a nonlocal van der Waals functional, with spin. DFT starts from a learned potential's guess (PET-MAD or PET-OMat) where that lies near the starting structure, and from the starting structure too where the guess goes far. A few collinear magnetic orders are tried wherever a moment survives, and the relaxation keeps the starting symmetry unless such an order lowers it. All this is at 0 K, for perfectly ordered crystals, without zero-point energy, spin–orbit coupling or a Hubbard U. VASP gives the energies, forces and stresses, and our own optimiser moves the atoms and the cell, with the stress corrected for the finite cutoff.", "caveats": ["Holding 4f in the core can leave false steps in formation energy against La and Lu, which keep it in the valence. We haven't measured them in vdW-DF2. A frozen 4f shell overstates the lanthanides' contraction. In our r²SCAN tests against measured cells, insulators' volumes were typically 2% too large with Pr or Nd and 1 to 2% too small with Dy to Tm, against 0.5% too large with Y, La or Lu.", "Our PAW files hold the 4f electrons of Pr in the core, as those of a trivalent ion, so its 4f moments and levels are left out unless a method treats that shell by name."]}, "notes": ["Pr is calculated as trivalent, with its 4f electrons held in the core, so their moment and levels are left out.", "Holding 4f in the core can leave false steps in formation energy against La and Lu, which keep it in the valence. We haven't measured them in vdW-DF2. A frozen 4f shell overstates the lanthanides' contraction. In our r²SCAN tests against measured cells, insulators' volumes were typically 2% too large with Pr or Nd and 1 to 2% too small with Dy to Tm, against 0.5% too large with Y, La or Lu."], "structure": {"cell": {"a": 8.084}, "sites": [["Pr", "2a", 0, 0, 0], ["Fe", "8c", 0.25, 0.25, 0.25], ["P", "24g", 0, 0.148, 0.3526]], "relaxed_in": "vdW-DF2", "starting_structure": "a measured one from the Crystallography Open Database", "before_relaxation": {"space_group": "Im-3", "cell": {"a": 7.813}, "sites": [["Pr", "2a", 0, 0, 0], ["Fe", "8c", 0.25, 0.25, 0.25], ["P", "24g", 0, 0.1508, 0.3521]]}}, "values": {"volume_Å3_per_atom": 15.54, "density_g_per_cm3": 4.63, "formation_energy_eV_per_atom": -0.376, "band_gap_eV": 0.0, "magnetic_order_without_4f_moments": "none"}, "measured": ["Measured at an unlisted temperature: a = 7.813 Å (Journal of Alloys and Compounds 323, 516, 2001; COD 1526596). The relaxed volume is 10.8% larger. In the measured cell, the relaxed fractional coordinates put every atom within 0.03 Å of its measured place."], "notes_on_the_results": {"notes": ["Relaxed PrFe₄P₁₂: space group Im-3, 17 atoms in the primitive cell, 15.54 Å³ per atom, 4.63 g/cm³", "Neighbours: Pr has 12 P at 3.09 Å [distorted PrP₁₂ icosahedron]. Fe has 6 P at 2.33 Å [FeP₆ octahedron, angles 83 to 97°]. P has 2 Fe at 2.33 Å, 2 P at 2.38 and 2.39 Å and 1 Pr at 3.09 Å. The shortest Pr–Fe distance is 3.50 Å.", "Formation energy: −0.376 eV per atom, from double hcp Pr (space group P6_3/mmc), ferromagnetic bcc Fe (space group Im-3m) and black P (space group Cmce; measured enthalpies start from red P or else from white P, which lies higher).", "Magnetism: no moments. No lower state came from starting with parallel or opposed spins. Pr's 4f moment is left out, since its 4f electrons are held in the core.", "Band gap (vdW-DF2): none, so it is a metal. The density of states at the Fermi level, averaged over about 0.1 eV, is 0.55 per eV per atom."]}, "run_times": {"this_calculation": ["VASP, vdW-DF2 single point, 10 runs: from 33 s (17 atoms, 5×5×5 k-mesh, light settings) to 8.6 min (34 atoms, 54 k-points, spin-polarised, light settings) on 32 vCPUs, summing to 33 min.", "The learned potential PET-OMat, finite-difference Hessian to precondition DFT's relaxation (17 atoms): 8 s on 4 vCPUs (AMD EPYC).", "VASP, vdW-DF2 relaxation (17 atoms, 5×5×5 k-mesh, 4 steps): 2.9 min on 32 vCPUs (AMD EPYC).", "VASP, vdW-DF2 single point with band energies (17 atoms, 6×6×6 k-mesh, bands at 35 k-points): 4.5 min on 32 vCPUs (Intel Xeon).", "Together these used 22 vCPU-hours."]}}